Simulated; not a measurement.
{"material": "Pd on ZnO(10-10)", "family": "contacts to zinc oxide and gallium oxide", "design": {"semiconductor": "ZnO", "face": "(10-10)", "contact": "Pd"}, "name": "Pd on ZnO(10-10)", "semiconductor": "ZnO", "semiconductor_face": "(10-10)", "contact": "Pd", "contact_structure": "fcc", "contact_space_group": "Fm-3m", "spin": "none, so any magnetic order is left out", "terminating_element": null, "segregated_element": null, "method": "Periodic cells of alternating semiconductor and contact, each with two interfaces and its own orientation of the contact, which takes the strain. The learned potential PET-MAD chose each cell's endings and arrangement. Our DFT code then relaxed all but the semiconductor's middle in r²SCAN (PAW, 480 eV). A barrier joins r²SCAN's Fermi level to the bulk's HSE06 band edges through the electrostatic potential in that middle, with spin–orbit coupling in the valence edge. It and the interface energy are means of the cell's two interfaces. The interface energy is against the bulk semiconductor and the strained contact, whose strain energy is the learned potential's, at the chemical potentials given, and against the pure element for any added atoms. A relaxation has settled once its forces are under 0.12 eV/Å and the next step promises under 0.03 eV, or once they are under 0.35 eV/Å and two steps have gained under 0.03 eV.", "check_against_measurements": {"summary": "This method failed its comparison with measurements on such contacts. Against published electron barriers of 28 contacts on ZnO and β-Ga₂O₃, it was 0.57 eV off (root mean square), and 0.28 eV too low on average. The difference between two contacts was 0.75 eV off, which is worse than the 0.25 eV of predicting none, as it makes barriers vary with the metal far more than measured ones do. Compounds and interface energies are unchecked. That comparison came before the search was made to favour stoichiometric faces, and a rerun of most of its cases was still worse than predicting none. The calculated gaps of ZnO and β-Ga₂O₃ are only 2.50 and 4.19 eV, against a measured 3.35 (as quoted in Allen's thesis, University of Canterbury, 2008) and 4.88 (as quoted by Mock et al., Physical Review B 96, 245205, 2017), so hole barriers are probably too low. So these values are this method's, and aren't known to be a real contact's.", "properties": {}}, "notes": ["every interface is clean and at 0 K; the search lets the outer 3 to 4 Å of each crystal mix, which for a reactive metal can take up most or all of the contact, as that may be only 11 Å thick", "the search is short and can miss the lowest arrangement, and the barriers have no image lowering or band bending", "the k-mesh is shifted to leave out the zone's centre, so states at a band's very edge aren't sampled; a negative barrier means that the Fermi level lies in the band, and its size is rough", "VASP supplied the band edges' small steps from the k-mesh to the true extrema, and the spin–orbit shift"], "electron_barrier_eV": 0.62, "hole_barrier_eV": 1.88, "hse06_band_gap_eV": 2.5, "interface_energy_J_per_m2": 1.45, "values_are": "means over the cells", "cells_without_a_result": 0, "barrier_standard_error_eV": 0.14, "barrier_standard_error_is": "from the 0.27 eV by which such a contact's cells usually scatter", "chemical_potentials_against_the_elements_eV": {"Zn": -1.64, "O": -1.64, "Pd": 0.0}, "cells": [{"contact_face": "(100)", "contact_strains_percent": [5.7, -6.8], "area_angstrom2": 67.7, "formula": "O64Pd61Zn66", "electron_barrier_eV": 0.62, "hole_barrier_eV": 1.88, "interface_energy_J_per_m2": 1.36, "k_mesh": [4, 4, 1], "largest_force_eV_per_angstrom": 0.069, "relaxation_settled": true, "thickest_mixed_layer_angstrom": 0.2, "contact_atoms": 61, "contact_atoms_over_3.6_angstrom_from_the_semiconductors": 37, "structure_from_the_learned_potential": {"lattice_angstrom": [[6.478, 5.226, 0.0], [-6.478, 5.226, 0.0], [-0.599, 1.678, 36.532]], "species": ["Pd", "Pd", "Pd", "Pd", "Pd", "Pd", "Pd", "Pd", "Pd", "Pd", "Pd", "Pd", "Pd", "Zn", "Pd", "Pd", "Pd", "Pd", "Zn", "O", "Zn", "O", "O", "Zn", "Zn", "O", "Zn", "Zn", "O", "Zn", "O", "O", "Zn", "O", "O", "O", "Zn", "Zn", "O", "Zn", "O", "Zn", "O", "O", "O", "O", "Zn", "Zn", "Zn", "Zn", "Zn", "O", "Zn", "O", "Zn", "O", "Zn", "O", "Zn", "O", "Zn", "O", "Zn", "O", "Zn", "O", "Zn", "O", "Zn", "O", "Zn", "O", "Zn", "O", "Zn", "O", "Zn", "O", "Zn", "O", "Zn", "O", "Zn", "O", "Zn", "O", "Zn", "O", "Zn", "O", "Zn", "O", "Zn", "O", "Zn", "O", "Zn", "O", "Zn", "O", "Zn", "O", "Zn", "O", "Zn", "O", "Zn", "O", "Zn", "O", "Zn", "O", "Zn", "O", "Zn", "Zn", "Zn", "Zn", "O", "O", "O", "O", "Zn", "Zn", "O", "O", "Zn", "Zn", "O", "O", "O", "O", "Zn", "Zn", "O", "O", "Zn", "Zn", "O", "Zn", "O", "Zn", "O", "Zn", "Zn", "O", "Pd", "Pd", "Pd", "Pd", "Pd", "Pd", "Zn", "Pd", "Pd", "Pd", "Pd", "Pd", "Pd", "Pd", "Pd", "Pd", "Pd", "Pd", "Pd", "Pd", "Pd", "Pd", "Pd", "Pd", "Pd", "Pd", "Pd", "Pd", "Pd", "Pd", "Pd", "Pd", "Pd", "Pd", "Pd", "Pd", "Pd", "Pd", "Pd", "Pd", "Pd", "Pd", "Pd", "Pd", "Pd"], "cartesian_positions_angstrom": [[-5.223, 4.81, -14.335], [-1.643, 5.397, -14.307], [-0.932, 1.31, -14.293], [1.935, 5.971, -14.279], [-0.197, 7.707, -14.276], [-3.771, 7.125, -14.269], [4.076, 4.218, -14.26], [-3.075, 3.053, -14.258], [0.48, 3.628, -14.246], [-0.48, 9.727, -12.373], [-3.416, 5.058, -12.361], [0.107, 5.618, -12.319], [3.76, 6.237, -12.307], [-1.309, 3.271, -12.314], [0.858, 1.604, -12.294], [2.331, 3.891, -12.249], [1.603, 7.922, -12.192], [-1.984, 7.406, -12.162], [-1.667, 5.356, -10.333], [-1.572, 3.341, -10.339], [-4.948, 5.222, -10.3], [1.642, 3.368, -10.225], [-1.64, 8.434, -10.22], [1.618, 5.37, -10.211], [4.819, 5.186, -10.2], [1.622, 8.479, -10.155], [0.017, 2.648, -9.403], [-3.155, 2.668, -9.383], [-3.301, 5.852, -9.332], [-3.287, 7.825, -9.335], [-0.037, 0.662, -9.31], [-0.045, 5.879, -9.304], [-0.023, 7.845, -9.312], [3.249, 5.914, -9.281], [0.004, 3.232, -7.502], [-3.22, 3.244, -7.489], [-3.245, 5.221, -7.458], [-0.015, 5.207, -7.443], [3.238, 3.246, -7.464], [0.0, 10.462, -7.434], [0.001, 8.484, -7.451], [3.234, 5.221, -7.421], [1.605, 5.862, -6.534], [-1.629, 5.859, -6.534], [-4.856, 5.863, -6.528], [4.856, 5.863, -6.521], [1.636, 7.845, -6.551], [-1.61, 2.616, -6.544], [1.614, 2.616, -6.539], [-1.62, 7.839, -6.532], [1.618, 5.233, -4.663], [1.618, 3.251, -4.672], [-1.621, 5.23, -4.663], [-1.618, 3.249, -4.675], [4.859, 5.228, -4.657], [-1.62, 8.474, -4.666], [-4.858, 5.227, -4.662], [1.622, 8.471, -4.676], [0.0, 2.62, -3.74], [0.0, 0.64, -3.74], [-3.239, 2.62, -3.74], [3.239, 5.866, -3.74], [3.239, 2.62, -3.74], [-3.239, 5.866, -3.74], [0.0, 7.846, -3.74], [0.0, 5.866, -3.74], [3.239, 5.233, -1.87], [3.239, 3.253, -1.87], [0.0, 5.233, -1.87], [0.0, 3.253, -1.87], [0.0, 0.008, -1.87], [0.0, 8.479, -1.87], [-3.239, 5.233, -1.87], [-3.239, 3.253, -1.87], [1.619, 2.62, -0.935], [-4.858, 5.866, -0.935], [-1.619, 2.62, -0.935], [4.858, 5.866, -0.935], [-1.619, 7.846, -0.935], [-1.619, 5.866, -0.935], [1.619, 7.846, -0.935], [1.619, 5.866, -0.935], [4.858, 5.233, 0.935], [-1.619, 8.479, 0.935], [1.619, 5.233, 0.935], [1.619, 3.253, 0.935], [-4.858, 5.233, 0.935], [1.619, 8.479, 0.935], [-1.619, 5.233, 0.935], [-1.619, 3.253, 0.935], [3.239, 2.62, 1.87], [-3.239, 5.866, 1.87], [0.0, 2.62, 1.87], [0.0, 0.64, 1.87], [0.0, 7.846, 1.87], [0.0, 5.866, 1.87], [-3.239, 2.62, 1.87], [3.239, 5.866, 1.87], [0.0, 0.008, 3.74], [0.0, 8.479, 3.74], [3.239, 5.233, 3.74], [3.239, 3.253, 3.74], [-3.239, 5.233, 3.74], [-3.239, 3.253, 3.74], [0.0, 5.233, 3.74], [0.0, 3.253, 3.74], [-1.618, 7.841, 4.657], [-1.62, 5.862, 4.667], [1.619, 2.621, 4.66], [-4.86, 5.865, 4.67], [1.62, 7.842, 4.665], [1.623, 5.86, 4.676], [-1.622, 2.62, 4.664], [4.86, 5.864, 4.675], [-4.864, 5.23, 6.536], [-1.62, 5.232, 6.538], [4.867, 5.235, 6.545], [1.642, 5.239, 6.554], [-1.612, 8.483, 6.518], [1.611, 3.256, 6.527], [1.626, 8.478, 6.532], [-1.634, 3.252, 6.533], [-3.235, 7.848, 7.413], [-0.012, 2.604, 7.426], [0.004, 5.876, 7.451], [-3.245, 5.872, 7.461], [0.004, 7.853, 7.443], [3.233, 7.833, 7.469], [0.006, 0.628, 7.501], [3.262, 5.857, 7.504], [3.248, 3.306, 9.276], [-0.022, 3.287, 9.284], [0.008, 5.257, 9.32], [-3.305, 5.223, 9.326], [-0.045, 8.501, 9.314], [-3.29, 3.256, 9.336], [0.002, 10.482, 9.392], [3.336, 5.29, 9.411], [1.638, 5.916, 10.155], [1.618, 2.708, 10.168], [-1.644, 5.829, 10.178], [-1.674, 7.804, 10.223], [-4.849, 5.933, 10.278], [-1.633, 2.793, 10.314], [1.538, 7.886, 10.326], [4.924, 5.996, 10.343], [-1.836, 4.992, 12.158], [1.681, 5.526, 12.21], [-5.479, 4.445, 12.238], [-3.977, 6.726, 12.277], [3.86, 3.849, 12.292], [0.22, 3.193, 12.297], [5.282, 6.085, 12.312], [3.176, 7.883, 12.347], [-0.384, 7.348, 12.376], [0.609, 1.234, 14.232], [3.513, 5.883, 14.249], [-3.645, 4.733, 14.264], [-0.8, 9.384, 14.264], [2.047, 3.572, 14.274], [-0.085, 5.314, 14.28], [-2.268, 7.063, 14.278], [-1.523, 3.0, 14.298], [1.376, 7.654, 14.322], [-3.318, 2.708, 16.284], [-1.886, 5.038, 16.277], [-0.456, 7.36, 16.268], [-1.166, 0.965, 16.258], [0.273, 3.286, 16.275], [1.703, 5.613, 16.277], [-5.48, 4.46, 16.257], [-4.052, 6.776, 16.262], [3.865, 3.878, 16.257], [-1.525, 3.0, 18.27], [-0.088, 5.325, 18.272], [1.35, 7.649, 18.264], [0.632, 1.26, 18.257], [2.072, 3.583, 18.262], [3.509, 5.906, 18.259], [-3.688, 4.744, 18.267], [-2.245, 7.068, 18.261], [-0.814, 9.392, 18.252], [0.279, 3.299, 20.266], [1.71, 5.616, 20.268], [-3.335, 2.714, 20.262], [-4.038, 6.773, 20.242], [3.871, 3.881, 20.255], [-1.18, 0.97, 20.257], [-1.885, 5.03, 20.262], [-0.446, 7.355, 20.252], [-5.494, 4.452, 20.248]]}, "structure_relaxed_in_r2scan": {"lattice_angstrom": [[6.478, 5.226, 0.0], [-6.478, 5.226, 0.0], [-0.598, 1.685, 36.555]], "species": ["Pd", "Pd", "Pd", "Pd", "Pd", "Pd", "Pd", "Pd", "Pd", "Pd", "Pd", "Pd", "Pd", "Zn", "Pd", "Pd", "Pd", "Pd", "Zn", "O", "Zn", "O", "O", "Zn", "Zn", "O", "Zn", "Zn", "O", "Zn", "O", "O", "Zn", "O", "O", "O", "Zn", "Zn", "O", "Zn", "O", "Zn", "O", "O", "O", "O", "Zn", "Zn", "Zn", "Zn", "Zn", "O", "Zn", "O", "Zn", "O", "Zn", "O", "Zn", "O", "Zn", "O", "Zn", "O", "Zn", "O", "Zn", "O", "Zn", "O", "Zn", "O", "Zn", "O", "Zn", "O", "Zn", "O", "Zn", "O", "Zn", "O", "Zn", "O", "Zn", "O", "Zn", "O", "Zn", "O", "Zn", "O", "Zn", "O", "Zn", "O", "Zn", "O", "Zn", "O", "Zn", "O", "Zn", "O", "Zn", "O", "Zn", "O", "Zn", "O", "Zn", "O", "Zn", "O", "Zn", "Zn", "Zn", "Zn", "O", "O", "O", "O", "Zn", "Zn", "O", "O", "Zn", "Zn", "O", "O", "O", "O", "Zn", "Zn", "O", "O", "Zn", "Zn", "O", "Zn", "O", "Zn", "O", "Zn", "Zn", "O", "Pd", "Pd", "Pd", "Pd", "Pd", "Pd", "Zn", "Pd", "Pd", "Pd", "Pd", "Pd", "Pd", "Pd", "Pd", "Pd", "Pd", "Pd", "Pd", "Pd", "Pd", "Pd", "Pd", "Pd", "Pd", "Pd", "Pd", "Pd", "Pd", "Pd", "Pd", "Pd", "Pd", "Pd", "Pd", "Pd", "Pd", "Pd", "Pd", "Pd", "Pd", "Pd", "Pd", "Pd", "Pd"], "cartesian_positions_angstrom": [[-5.221, 4.8, -14.346], [-1.646, 5.375, -14.334], [-0.941, 1.307, -14.295], [1.926, 5.963, -14.295], [-0.204, 7.696, -14.273], [-3.776, 7.118, -14.265], [4.056, 4.205, -14.26], [-3.078, 3.037, -14.264], [0.473, 3.616, -14.244], [-0.496, 9.729, -12.397], [-3.414, 5.071, -12.386], [0.096, 5.623, -12.358], [3.733, 6.229, -12.328], [-1.326, 3.258, -12.316], [0.853, 1.592, -12.292], [2.324, 3.879, -12.235], [1.582, 7.938, -12.164], [-1.99, 7.415, -12.135], [-1.655, 5.378, -10.359], [-1.566, 3.36, -10.33], [-4.934, 5.247, -10.318], [1.657, 3.389, -10.21], [-1.631, 8.454, -10.209], [1.616, 5.405, -10.254], [4.824, 5.214, -10.226], [1.623, 8.5, -10.13], [0.023, 2.66, -9.416], [-3.148, 2.677, -9.388], [-3.289, 5.862, -9.322], [-3.278, 7.833, -9.329], [-0.032, 0.672, -9.304], [-0.038, 5.89, -9.295], [-0.019, 7.854, -9.298], [3.25, 5.922, -9.281], [0.005, 3.235, -7.498], [-3.218, 3.249, -7.48], [-3.241, 5.223, -7.466], [-0.011, 5.208, -7.454], [3.241, 3.253, -7.451], [0.003, 10.471, -7.444], [0.0, 8.494, -7.433], [3.234, 5.228, -7.436], [1.607, 5.865, -6.531], [-1.625, 5.862, -6.529], [-4.852, 5.866, -6.524], [4.856, 5.866, -6.519], [1.638, 7.846, -6.552], [-1.607, 2.617, -6.546], [1.614, 2.619, -6.542], [-1.62, 7.84, -6.529], [1.618, 5.233, -4.667], [1.618, 3.253, -4.67], [-1.62, 5.229, -4.666], [-1.617, 3.25, -4.673], [4.859, 5.229, -4.661], [-1.62, 8.477, -4.66], [-4.857, 5.227, -4.665], [1.622, 8.474, -4.673], [0.0, 2.62, -3.74], [0.0, 0.64, -3.74], [-3.239, 2.62, -3.74], [3.239, 5.866, -3.74], [3.239, 2.62, -3.74], [-3.239, 5.866, -3.74], [0.0, 7.846, -3.74], [0.0, 5.866, -3.74], [3.239, 5.233, -1.87], [3.239, 3.253, -1.87], [0.0, 5.233, -1.87], [0.0, 3.253, -1.87], [0.0, 0.008, -1.87], [0.0, 8.479, -1.87], [-3.239, 5.233, -1.87], [-3.239, 3.253, -1.87], [1.619, 2.62, -0.935], [-4.858, 5.866, -0.935], [-1.619, 2.62, -0.935], [4.858, 5.866, -0.935], [-1.619, 7.846, -0.935], [-1.619, 5.866, -0.935], [1.619, 7.846, -0.935], [1.619, 5.866, -0.935], [4.858, 5.233, 0.935], [-1.619, 8.479, 0.935], [1.619, 5.233, 0.935], [1.619, 3.253, 0.935], [-4.858, 5.233, 0.935], [1.619, 8.479, 0.935], [-1.619, 5.233, 0.935], [-1.619, 3.253, 0.935], [3.239, 2.62, 1.87], [-3.239, 5.866, 1.87], [0.0, 2.62, 1.87], [0.0, 0.64, 1.87], [0.0, 7.846, 1.87], [0.0, 5.866, 1.87], [-3.239, 2.62, 1.87], [3.239, 5.866, 1.87], [0.0, 0.008, 3.74], [0.0, 8.479, 3.74], [3.239, 5.233, 3.74], [3.239, 3.253, 3.74], [-3.239, 5.233, 3.74], [-3.239, 3.253, 3.74], [0.0, 5.233, 3.74], [0.0, 3.253, 3.74], [-1.618, 7.841, 4.66], [-1.621, 5.864, 4.661], [1.619, 2.62, 4.663], [-4.86, 5.867, 4.667], [1.62, 7.841, 4.667], [1.624, 5.862, 4.671], [-1.622, 2.618, 4.665], [4.86, 5.865, 4.672], [-4.862, 5.23, 6.536], [-1.622, 5.233, 6.533], [4.871, 5.234, 6.546], [1.645, 5.239, 6.551], [-1.615, 8.484, 6.517], [1.612, 3.258, 6.524], [1.629, 8.48, 6.527], [-1.633, 3.254, 6.528], [-3.237, 7.854, 7.431], [-0.012, 2.603, 7.431], [0.004, 5.884, 7.424], [-3.244, 5.878, 7.449], [0.005, 7.859, 7.449], [3.235, 7.832, 7.476], [0.01, 0.631, 7.494], [3.266, 5.859, 7.49], [3.244, 3.309, 9.282], [-0.023, 3.292, 9.27], [0.009, 5.261, 9.296], [-3.293, 5.228, 9.32], [-0.036, 8.513, 9.304], [-3.282, 3.263, 9.326], [0.009, 10.496, 9.402], [3.341, 5.297, 9.41], [1.637, 5.927, 10.12], [1.606, 2.738, 10.205], [-1.633, 5.854, 10.155], [-1.661, 7.831, 10.243], [-4.83, 5.941, 10.283], [-1.629, 2.817, 10.348], [1.548, 7.896, 10.342], [4.928, 6.012, 10.326], [-1.844, 4.995, 12.13], [1.676, 5.526, 12.184], [-5.5, 4.436, 12.22], [-3.988, 6.716, 12.264], [3.86, 3.836, 12.308], [0.205, 3.2, 12.331], [5.268, 6.085, 12.311], [3.175, 7.892, 12.374], [-0.386, 7.335, 12.398], [0.6, 1.223, 14.226], [3.516, 5.871, 14.249], [-3.655, 4.727, 14.252], [-0.802, 9.376, 14.268], [2.042, 3.567, 14.277], [-0.09, 5.302, 14.278], [-2.284, 7.051, 14.273], [-1.527, 2.98, 14.322], [1.377, 7.646, 14.337], [-3.32, 2.705, 16.3], [-1.896, 5.037, 16.278], [-0.466, 7.353, 16.267], [-1.167, 0.951, 16.272], [0.268, 3.286, 16.289], [1.709, 5.607, 16.285], [-5.482, 4.452, 16.271], [-4.07, 6.768, 16.272], [3.858, 3.865, 16.265], [-1.528, 2.992, 18.278], [-0.097, 5.317, 18.271], [1.341, 7.642, 18.265], [0.621, 1.251, 18.273], [2.068, 3.582, 18.27], [3.507, 5.901, 18.271], [-3.688, 4.742, 18.274], [-2.252, 7.064, 18.266], [-0.821, 9.383, 18.267], [0.276, 3.292, 20.273], [1.692, 5.612, 20.272], [-3.34, 2.704, 20.266], [-4.042, 6.775, 20.245], [3.863, 3.882, 20.27], [-1.187, 0.967, 20.281], [-1.888, 5.021, 20.267], [-0.452, 7.355, 20.253], [-5.492, 4.45, 20.254]]}}, {"contact_face": "(100)", "contact_strains_percent": [-0.2, -4.8], "area_angstrom2": 50.8, "formula": "O48Pd47Zn50", "electron_barrier_eV": 0.64, "hole_barrier_eV": 1.86, "interface_energy_J_per_m2": 1.39, "k_mesh": [4, 4, 1], "largest_force_eV_per_angstrom": 0.071, "relaxation_settled": true, "thickest_mixed_layer_angstrom": 0.2, "contact_atoms": 47, "contact_atoms_over_3.6_angstrom_from_the_semiconductors": 27, "structure_from_the_learned_potential": {"lattice_angstrom": [[3.239, 5.226, 0.0], [-6.478, 5.226, 0.0], [0.919, -4.072, 36.732]], "species": ["Pd", "Pd", "Pd", "Pd", "Pd", "Pd", "Pd", "Pd", "Pd", "Zn", "Pd", "Pd", "Pd", "Pd", "O", "Zn", "Zn", "O", "Zn", "O", "Zn", "Zn", "Zn", "O", "O", "O", "O", "Zn", "O", "O", "Zn", "Zn", "O", "O", "O", "Zn", "Zn", "Zn", "Zn", "O", "Zn", "O", "Zn", "O", "Zn", "O", "Zn", "O", "Zn", "O", "Zn", "O", "Zn", "O", "Zn", "O", "Zn", "O", "Zn", "O", "Zn", "O", "Zn", "O", "Zn", "O", "Zn", "O", "Zn", "O", "Zn", "O", "Zn", "O", "Zn", "O", "Zn", "O", "Zn", "O", "Zn", "O", "Zn", "O", "Zn", "O", "Zn", "Zn", "Zn", "O", "O", "O", "Zn", "Zn", "O", "O", "Zn", "O", "O", "O", "O", "Zn", "Zn", "Zn", "O", "Zn", "O", "Zn", "Zn", "O", "Pd", "Pd", "Pd", "Pd", "Zn", "Pd", "Pd", "Pd", "Pd", "Pd", "Pd", "Pd", "Pd", "Pd", "Pd", "Pd", "Pd", "Pd", "Pd", "Pd", "Pd", "Pd", "Pd", "Pd", "Pd", "Pd", "Pd", "Pd", "Pd", "Pd", "Pd", "Pd", "Pd", "Pd", "Pd"], "cartesian_positions_angstrom": [[1.977, 4.824, -14.346], [-3.103, 7.8, -14.33], [-1.696, 5.583, -14.312], [-5.397, 6.335, -14.315], [-4.015, 4.074, -14.313], [-0.341, 3.32, -14.314], [0.587, 7.079, -14.289], [-2.69, 9.678, -12.387], [0.127, 5.158, -12.357], [-2.162, 3.621, -12.332], [-3.474, 5.833, -12.308], [-0.803, 1.474, -12.288], [1.54, 2.851, -12.217], [-1.25, 7.454, -12.173], [-1.667, 3.377, -10.348], [-1.584, 5.399, -10.319], [1.663, 5.232, -10.276], [-1.604, 8.466, -10.22], [-4.839, 5.237, -10.192], [1.611, 3.273, -10.16], [-0.08, 2.641, -9.416], [-3.227, 7.843, -9.336], [-3.19, 2.647, -9.337], [0.044, 5.896, -9.311], [0.008, 0.658, -9.302], [-3.213, 5.873, -9.294], [-0.023, 3.235, -7.511], [0.0, 5.214, -7.458], [-3.239, 8.477, -7.464], [-3.233, 3.25, -7.463], [-3.242, 10.453, -7.43], [-3.227, 5.224, -7.422], [1.613, 5.855, -6.526], [-4.855, 5.866, -6.53], [-1.606, 5.865, -6.526], [-4.877, 7.849, -6.56], [-1.618, 7.844, -6.536], [-1.616, 2.608, -6.533], [-1.618, 5.23, -4.66], [-1.618, 3.25, -4.67], [-4.858, 5.233, -4.662], [-1.619, 8.478, -4.668], [1.618, 5.224, -4.659], [1.617, 3.244, -4.68], [-3.239, 2.62, -3.74], [0.0, 5.866, -3.74], [-3.239, 7.846, -3.74], [-3.239, 5.866, -3.74], [0.0, 2.62, -3.74], [0.0, 0.64, -3.74], [0.0, 5.233, -1.87], [0.0, 3.253, -1.87], [-3.239, 5.233, -1.87], [-3.239, 3.253, -1.87], [0.0, 0.008, -1.87], [-3.239, 8.479, -1.87], [-1.619, 2.62, -0.935], [1.619, 5.866, -0.935], [-1.619, 7.846, -0.935], [-1.619, 5.866, -0.935], [1.619, 2.62, -0.935], [-4.858, 5.866, -0.935], [1.619, 5.233, 0.935], [1.619, 3.253, 0.935], [-1.619, 5.233, 0.935], [-1.619, 3.253, 0.935], [-4.858, 5.233, 0.935], [-1.619, 8.479, 0.935], [0.0, 2.62, 1.87], [0.0, 0.64, 1.87], [-3.239, 2.62, 1.87], [0.0, 5.866, 1.87], [-3.239, 7.846, 1.87], [-3.239, 5.866, 1.87], [0.0, 0.008, 3.74], [-3.239, 8.479, 3.74], [0.0, 5.233, 3.74], [0.0, 3.253, 3.74], [-3.239, 5.233, 3.74], [-3.239, 3.253, 3.74], [1.621, 2.619, 4.661], [-4.857, 5.864, 4.669], [-1.619, 2.622, 4.663], [1.62, 5.866, 4.668], [-1.62, 7.839, 4.66], [-1.622, 5.858, 4.68], [-4.855, 5.226, 6.534], [1.62, 5.236, 6.538], [-1.64, 5.241, 6.56], [-1.616, 3.259, 6.53], [1.635, 3.257, 6.526], [-1.625, 8.473, 6.526], [0.013, 2.618, 7.422], [-0.002, 7.847, 7.431], [-0.002, 5.87, 7.464], [0.006, 0.644, 7.462], [-3.237, 7.834, 7.459], [-3.262, 5.854, 7.513], [0.026, 3.27, 9.292], [-3.228, 3.281, 9.3], [-3.191, 8.518, 9.311], [0.009, 5.24, 9.337], [-6.425, 5.27, 9.337], [-3.322, 5.263, 9.418], [-1.63, 5.898, 10.162], [-1.598, 2.633, 10.191], [1.636, 5.861, 10.214], [-1.571, 7.859, 10.279], [1.656, 2.802, 10.314], [-4.906, 6.004, 10.352], [1.976, 4.879, 12.168], [-1.704, 5.504, 12.217], [-4.046, 4.121, 12.28], [-0.245, 3.255, 12.304], [-5.407, 6.268, 12.332], [-3.121, 7.811, 12.353], [0.54, 7.1, 12.386], [-2.657, 9.727, 14.286], [-3.584, 5.967, 14.309], [1.537, 3.005, 14.309], [-2.165, 3.755, 14.312], [-0.783, 1.494, 14.31], [0.128, 5.22, 14.327], [-1.269, 7.472, 14.343], [1.99, 4.871, 16.338], [0.598, 7.11, 16.343], [-4.039, 4.119, 16.337], [-5.421, 6.356, 16.334], [-0.322, 3.37, 16.343], [-1.717, 5.605, 16.347], [-3.111, 7.847, 16.342], [-0.789, 1.506, 18.364], [-2.178, 3.744, 18.363], [-3.572, 5.981, 18.363], [1.521, 2.997, 18.363], [0.138, 5.24, 18.368], [-1.257, 7.476, 18.363], [-2.646, 9.714, 18.366], [-0.323, 3.377, 20.39], [-1.716, 5.616, 20.386], [-3.113, 7.851, 20.39], [1.982, 4.863, 20.394], [0.603, 7.103, 20.386], [-4.031, 4.112, 20.382], [-5.424, 6.354, 20.387]]}, "structure_relaxed_in_r2scan": {"lattice_angstrom": [[3.239, 5.226, 0.0], [-6.478, 5.226, 0.0], [0.91, -4.058, 36.737]], "species": ["Pd", "Pd", "Pd", "Pd", "Pd", "Pd", "Pd", "Pd", "Pd", "Zn", "Pd", "Pd", "Pd", "Pd", "O", "Zn", "Zn", "O", "Zn", "O", "Zn", "Zn", "Zn", "O", "O", "O", "O", "Zn", "O", "O", "Zn", "Zn", "O", "O", "O", "Zn", "Zn", "Zn", "Zn", "O", "Zn", "O", "Zn", "O", "Zn", "O", "Zn", "O", "Zn", "O", "Zn", "O", "Zn", "O", "Zn", "O", "Zn", "O", "Zn", "O", "Zn", "O", "Zn", "O", "Zn", "O", "Zn", "O", "Zn", "O", "Zn", "O", "Zn", "O", "Zn", "O", "Zn", "O", "Zn", "O", "Zn", "O", "Zn", "O", "Zn", "O", "Zn", "Zn", "Zn", "O", "O", "O", "Zn", "Zn", "O", "O", "Zn", "O", "O", "O", "O", "Zn", "Zn", "Zn", "O", "Zn", "O", "Zn", "Zn", "O", "Pd", "Pd", "Pd", "Pd", "Zn", "Pd", "Pd", "Pd", "Pd", "Pd", "Pd", "Pd", "Pd", "Pd", "Pd", "Pd", "Pd", "Pd", "Pd", "Pd", "Pd", "Pd", "Pd", "Pd", "Pd", "Pd", "Pd", "Pd", "Pd", "Pd", "Pd", "Pd", "Pd", "Pd", "Pd"], "cartesian_positions_angstrom": [[1.982, 4.812, -14.346], [-3.088, 7.79, -14.33], [-1.684, 5.576, -14.308], [-5.379, 6.334, -14.31], [-3.999, 4.054, -14.304], [-0.336, 3.309, -14.312], [0.596, 7.072, -14.278], [-2.678, 9.659, -12.405], [0.137, 5.155, -12.377], [-2.156, 3.619, -12.335], [-3.478, 5.849, -12.33], [-0.785, 1.455, -12.302], [1.542, 2.859, -12.185], [-1.235, 7.442, -12.137], [-1.675, 3.398, -10.333], [-1.59, 5.421, -10.35], [1.652, 5.262, -10.291], [-1.619, 8.483, -10.218], [-4.843, 5.267, -10.23], [1.607, 3.3, -10.133], [-0.09, 2.653, -9.421], [-3.234, 7.849, -9.325], [-3.197, 2.66, -9.347], [0.032, 5.909, -9.304], [0.008, 0.669, -9.301], [-3.222, 5.879, -9.292], [-0.026, 3.242, -7.502], [-0.004, 5.218, -7.47], [-3.239, 8.485, -7.449], [-3.237, 3.255, -7.458], [-3.242, 10.461, -7.445], [-3.229, 5.226, -7.437], [1.611, 5.857, -6.526], [-4.857, 5.87, -6.53], [-1.61, 5.867, -6.525], [-4.88, 7.851, -6.562], [-1.618, 7.844, -6.536], [-1.62, 2.609, -6.537], [-1.618, 5.229, -4.665], [-1.619, 3.25, -4.668], [-4.858, 5.234, -4.668], [-1.619, 8.48, -4.664], [1.619, 5.224, -4.664], [1.616, 3.246, -4.677], [-3.239, 2.62, -3.74], [0.0, 5.866, -3.74], [-3.239, 7.846, -3.74], [-3.239, 5.866, -3.74], [0.0, 2.62, -3.74], [0.0, 0.64, -3.74], [0.0, 5.233, -1.87], [0.0, 3.253, -1.87], [-3.239, 5.233, -1.87], [-3.239, 3.253, -1.87], [0.0, 0.008, -1.87], [-3.239, 8.479, -1.87], [-1.619, 2.62, -0.935], [1.619, 5.866, -0.935], [-1.619, 7.846, -0.935], [-1.619, 5.866, -0.935], [1.619, 2.62, -0.935], [-4.858, 5.866, -0.935], [1.619, 5.233, 0.935], [1.619, 3.253, 0.935], [-1.619, 5.233, 0.935], [-1.619, 3.253, 0.935], [-4.858, 5.233, 0.935], [-1.619, 8.479, 0.935], [0.0, 2.62, 1.87], [0.0, 0.64, 1.87], [-3.239, 2.62, 1.87], [0.0, 5.866, 1.87], [-3.239, 7.846, 1.87], [-3.239, 5.866, 1.87], [0.0, 0.008, 3.74], [-3.239, 8.479, 3.74], [0.0, 5.233, 3.74], [0.0, 3.253, 3.74], [-3.239, 5.233, 3.74], [-3.239, 3.253, 3.74], [1.621, 2.617, 4.664], [-4.857, 5.864, 4.666], [-1.62, 2.621, 4.667], [1.62, 5.868, 4.663], [-1.62, 7.837, 4.664], [-1.623, 5.859, 4.676], [-4.855, 5.221, 6.534], [1.622, 5.232, 6.535], [-1.64, 5.239, 6.56], [-1.617, 3.258, 6.529], [1.633, 3.254, 6.524], [-1.625, 8.469, 6.526], [0.013, 2.613, 7.431], [-0.001, 7.849, 7.447], [0.001, 5.873, 7.446], [0.006, 0.642, 7.451], [-3.239, 7.829, 7.47], [-3.263, 5.853, 7.502], [0.021, 3.262, 9.286], [-3.224, 3.279, 9.303], [-3.196, 8.518, 9.306], [0.005, 5.232, 9.32], [-6.421, 5.269, 9.336], [-3.324, 5.264, 9.422], [-1.627, 5.91, 10.132], [-1.596, 2.639, 10.226], [1.631, 5.854, 10.202], [-1.578, 7.873, 10.301], [1.652, 2.813, 10.343], [-4.91, 6.011, 10.334], [1.976, 4.865, 12.126], [-1.703, 5.526, 12.193], [-4.039, 4.106, 12.299], [-0.258, 3.275, 12.324], [-5.407, 6.273, 12.333], [-3.122, 7.809, 12.378], [0.554, 7.091, 12.413], [-2.662, 9.729, 14.275], [-3.589, 5.961, 14.309], [1.54, 3.004, 14.31], [-2.15, 3.76, 14.318], [-0.77, 1.481, 14.299], [0.138, 5.219, 14.325], [-1.27, 7.47, 14.35], [1.994, 4.87, 16.343], [0.607, 7.11, 16.339], [-4.033, 4.119, 16.341], [-5.417, 6.356, 16.336], [-0.311, 3.381, 16.346], [-1.717, 5.607, 16.351], [-3.103, 7.854, 16.344], [-0.781, 1.51, 18.364], [-2.172, 3.748, 18.368], [-3.567, 5.984, 18.364], [1.523, 3.0, 18.36], [0.148, 5.25, 18.376], [-1.252, 7.48, 18.363], [-2.645, 9.716, 18.375], [-0.317, 3.382, 20.387], [-1.712, 5.62, 20.397], [-3.11, 7.852, 20.39], [1.991, 4.871, 20.402], [0.604, 7.112, 20.39], [-4.032, 4.119, 20.388], [-5.421, 6.363, 20.39]]}}, {"contact_face": "(111)", "contact_strains_percent": [1.5, -5.5], "area_angstrom2": 50.8, "formula": "O48Pd48Zn48", "electron_barrier_eV": 0.6, "hole_barrier_eV": 1.9, "interface_energy_J_per_m2": 1.36, "k_mesh": [6, 4, 1], "largest_force_eV_per_angstrom": 0.06, "relaxation_settled": true, "thickest_mixed_layer_angstrom": 0.0, "contact_atoms": 48, "contact_atoms_over_3.6_angstrom_from_the_semiconductors": 32, "structure_from_the_learned_potential": {"lattice_angstrom": [[0.0, 5.226, 0.0], [-9.716, 0.0, 0.0], [0.437, -2.604, 36.378]], "species": ["Pd", "Pd", "Pd", "Pd", "Pd", "Pd", "Pd", "Pd", "Pd", "Pd", "Pd", "Pd", "Pd", "Pd", "Pd", "Pd", "Zn", "Zn", "O", "O", "O", "Zn", "Zn", "Zn", "O", "Zn", "O", "O", "O", "Zn", "O", "O", "Zn", "Zn", "O", "O", "O", "Zn", "Zn", "Zn", "Zn", "O", "Zn", "O", "Zn", "O", "Zn", "O", "Zn", "O", "Zn", "O", "Zn", "O", "Zn", "O", "Zn", "O", "Zn", "O", "Zn", "O", "Zn", "O", "Zn", "O", "Zn", "O", "Zn", "O", "Zn", "O", "Zn", "O", "Zn", "O", "Zn", "O", "Zn", "O", "Zn", "O", "Zn", "O", "Zn", "O", "Zn", "O", "Zn", "Zn", "Zn", "O", "O", "O", "Zn", "Zn", "O", "O", "Zn", "O", "O", "O", "Zn", "Zn", "O", "Zn", "Zn", "O", "O", "O", "Zn", "Zn", "Pd", "Pd", "Pd", "Pd", "Pd", "Pd", "Pd", "Pd", "Pd", "Pd", "Pd", "Pd", "Pd", "Pd", "Pd", "Pd", "Pd", "Pd", "Pd", "Pd", "Pd", "Pd", "Pd", "Pd", "Pd", "Pd", "Pd", "Pd", "Pd", "Pd", "Pd", "Pd"], "cartesian_positions_angstrom": [[-3.299, 4.979, -14.773], [-5.748, 1.092, -14.766], [-0.906, 1.068, -14.783], [-8.207, 2.374, -14.772], [-0.919, 3.675, -14.773], [-8.185, 4.987, -14.764], [-5.807, 3.684, -14.699], [-3.376, 2.382, -14.677], [-4.843, 5.042, -12.596], [-7.264, 1.067, -12.482], [-9.704, 2.342, -12.492], [-9.709, 4.976, -12.482], [-2.429, 1.059, -12.466], [-7.31, 3.656, -12.355], [-2.375, 3.654, -12.352], [-4.842, 2.446, -12.221], [-8.125, 0.078, -10.256], [-1.595, 0.073, -10.243], [-8.045, 3.345, -10.246], [-1.68, 3.34, -10.24], [-4.862, 3.186, -10.203], [-4.863, 5.177, -10.136], [-9.718, 2.695, -9.459], [-6.503, 2.595, -9.334], [-9.718, 0.722, -9.313], [-3.223, 2.591, -9.33], [-6.487, 0.628, -9.292], [-3.238, 0.623, -9.289], [-0.0, 3.265, -7.529], [-9.717, 5.24, -7.458], [-6.479, 3.237, -7.459], [-3.239, 3.236, -7.457], [-6.49, 5.21, -7.419], [-3.231, 5.208, -7.416], [-4.861, 0.626, -6.524], [-1.611, 0.643, -6.526], [-8.108, 0.644, -6.525], [-8.121, 2.627, -6.553], [-1.596, 2.626, -6.553], [-4.86, 2.607, -6.531], [-4.858, 0.0, -4.656], [-4.858, 3.248, -4.666], [-1.618, 0.004, -4.66], [-1.617, 3.249, -4.678], [-8.098, 0.004, -4.66], [-8.099, 3.25, -4.678], [-6.478, 2.62, -3.74], [-6.478, 0.64, -3.74], [-3.239, 2.62, -3.74], [-3.239, 0.64, -3.74], [0.0, 2.62, -3.74], [0.0, 0.64, -3.74], [-3.239, 0.008, -1.87], [-3.239, 3.253, -1.87], [0.0, 0.008, -1.87], [0.0, 3.253, -1.87], [-6.478, 0.008, -1.87], [-6.478, 3.253, -1.87], [-4.858, 2.62, -0.935], [-4.858, 0.64, -0.935], [-1.619, 2.62, -0.935], [-1.619, 0.64, -0.935], [-8.097, 2.62, -0.935], [-8.097, 0.64, -0.935], [-1.619, 0.008, 0.935], [-1.619, 3.253, 0.935], [-8.097, 0.008, 0.935], [-8.097, 3.253, 0.935], [-4.858, 0.008, 0.935], [-4.858, 3.253, 0.935], [-3.239, 2.62, 1.87], [-3.239, 0.64, 1.87], [0.0, 2.62, 1.87], [0.0, 0.64, 1.87], [-6.478, 2.62, 1.87], [-6.478, 0.64, 1.87], [0.0, 0.008, 3.74], [0.0, 3.253, 3.74], [-6.478, 0.008, 3.74], [-6.478, 3.253, 3.74], [-3.239, 0.008, 3.74], [-3.239, 3.253, 3.74], [-1.619, 2.615, 4.656], [-1.619, 0.637, 4.664], [-8.095, 2.619, 4.661], [-8.094, 0.638, 4.678], [-4.86, 2.619, 4.661], [-4.861, 0.638, 4.678], [-1.617, 5.224, 6.531], [-4.882, 5.244, 6.554], [-8.072, 5.245, 6.554], [-4.866, 3.261, 6.525], [-8.086, 3.262, 6.525], [-1.616, 3.244, 6.523], [-3.246, 2.602, 7.415], [-9.704, 2.604, 7.419], [-3.238, 0.629, 7.456], [-9.714, 0.631, 7.458], [-6.477, 2.633, 7.458], [-6.477, 0.658, 7.532], [-3.24, 3.245, 9.286], [-9.708, 3.25, 9.289], [-3.254, 5.212, 9.329], [-9.692, 5.217, 9.333], [-6.477, 3.345, 9.31], [-6.478, 0.093, 9.463], [-1.614, 2.576, 10.139], [-1.618, 0.581, 10.206], [-4.796, 0.739, 10.239], [-8.152, 0.746, 10.247], [-4.883, 2.698, 10.238], [-8.07, 2.706, 10.255], [-1.633, 5.058, 12.217], [-4.104, 1.033, 12.345], [-8.879, 1.04, 12.352], [-4.05, 3.664, 12.466], [-6.489, 4.951, 12.486], [-6.486, 2.36, 12.479], [-8.93, 3.678, 12.483], [-1.636, 2.427, 12.594], [-3.101, 5.002, 14.668], [-0.668, 1.073, 14.695], [-5.556, 1.066, 14.768], [-8.008, 2.378, 14.763], [-7.986, 4.99, 14.768], [-5.572, 3.684, 14.78], [-0.73, 3.706, 14.764], [-3.178, 2.372, 14.775], [-2.257, 3.696, 17.038], [-2.242, 1.077, 17.016], [-9.54, 2.385, 17.035], [-7.104, 3.693, 17.058], [-9.538, 5.001, 17.027], [-7.103, 1.079, 17.051], [-4.68, 2.384, 17.064], [-4.661, 5.001, 17.042], [-1.362, 2.385, 19.314], [-1.378, 5.001, 19.331], [-8.654, 1.08, 19.324], [-6.218, 2.386, 19.341], [-8.653, 3.694, 19.318], [-6.218, 5.002, 19.348], [-3.797, 1.078, 19.359], [-3.784, 3.696, 19.338]]}, "structure_relaxed_in_r2scan": {"lattice_angstrom": [[0.0, 5.226, 0.0], [-9.716, 0.0, 0.0], [0.467, -2.615, 36.391]], "species": ["Pd", "Pd", "Pd", "Pd", "Pd", "Pd", "Pd", "Pd", "Pd", "Pd", "Pd", "Pd", "Pd", "Pd", "Pd", "Pd", "Zn", "Zn", "O", "O", "O", "Zn", "Zn", "Zn", "O", "Zn", "O", "O", "O", "Zn", "O", "O", "Zn", "Zn", "O", "O", "O", "Zn", "Zn", "Zn", "Zn", "O", "Zn", "O", "Zn", "O", "Zn", "O", "Zn", "O", "Zn", "O", "Zn", "O", "Zn", "O", "Zn", "O", "Zn", "O", "Zn", "O", "Zn", "O", "Zn", "O", "Zn", "O", "Zn", "O", "Zn", "O", "Zn", "O", "Zn", "O", "Zn", "O", "Zn", "O", "Zn", "O", "Zn", "O", "Zn", "O", "Zn", "O", "Zn", "Zn", "Zn", "O", "O", "O", "Zn", "Zn", "O", "O", "Zn", "O", "O", "O", "Zn", "Zn", "O", "Zn", "Zn", "O", "O", "O", "Zn", "Zn", "Pd", "Pd", "Pd", "Pd", "Pd", "Pd", "Pd", "Pd", "Pd", "Pd", "Pd", "Pd", "Pd", "Pd", "Pd", "Pd", "Pd", "Pd", "Pd", "Pd", "Pd", "Pd", "Pd", "Pd", "Pd", "Pd", "Pd", "Pd", "Pd", "Pd", "Pd", "Pd"], "cartesian_positions_angstrom": [[-3.308, 4.988, -14.78], [-5.758, 1.112, -14.761], [-0.913, 1.072, -14.797], [-8.218, 2.385, -14.768], [-0.933, 3.681, -14.775], [-8.194, 4.999, -14.77], [-5.813, 3.702, -14.699], [-3.383, 2.388, -14.684], [-4.837, 5.057, -12.599], [-7.262, 1.057, -12.489], [-9.696, 2.355, -12.485], [-9.698, 4.989, -12.493], [-2.418, 1.057, -12.489], [-7.31, 3.646, -12.365], [-2.355, 3.649, -12.364], [-4.835, 2.458, -12.242], [-8.122, 0.088, -10.282], [-1.594, 0.087, -10.272], [-8.042, 3.349, -10.229], [-1.675, 3.349, -10.227], [-4.858, 3.202, -10.206], [-4.86, 5.191, -10.142], [-9.715, 2.698, -9.451], [-6.495, 2.6, -9.33], [-9.716, 0.722, -9.309], [-3.224, 2.6, -9.328], [-6.488, 0.632, -9.284], [-3.232, 0.631, -9.283], [-0.001, 3.267, -7.519], [-9.716, 5.242, -7.467], [-6.477, 3.239, -7.448], [-3.24, 3.238, -7.447], [-6.491, 5.211, -7.425], [-3.228, 5.211, -7.423], [-4.859, 0.626, -6.523], [-1.61, 0.644, -6.522], [-8.108, 0.644, -6.522], [-8.119, 2.624, -6.554], [-1.598, 2.624, -6.554], [-4.859, 2.605, -6.53], [-4.858, 0.0, -4.659], [-4.858, 3.249, -4.662], [-1.618, 0.004, -4.663], [-1.616, 3.25, -4.675], [-8.098, 0.004, -4.663], [-8.1, 3.25, -4.675], [-6.478, 2.62, -3.74], [-6.478, 0.64, -3.74], [-3.239, 2.62, -3.74], [-3.239, 0.64, -3.74], [0.0, 2.62, -3.74], [0.0, 0.64, -3.74], [-3.239, 0.008, -1.87], [-3.239, 3.253, -1.87], [0.0, 0.008, -1.87], [0.0, 3.253, -1.87], [-6.478, 0.008, -1.87], [-6.478, 3.253, -1.87], [-4.858, 2.62, -0.935], [-4.858, 0.64, -0.935], [-1.619, 2.62, -0.935], [-1.619, 0.64, -0.935], [-8.097, 2.62, -0.935], [-8.097, 0.64, -0.935], [-1.619, 0.008, 0.935], [-1.619, 3.253, 0.935], [-8.097, 0.008, 0.935], [-8.097, 3.253, 0.935], [-4.858, 0.008, 0.935], [-4.858, 3.253, 0.935], [-3.239, 2.62, 1.87], [-3.239, 0.64, 1.87], [0.0, 2.62, 1.87], [0.0, 0.64, 1.87], [-6.478, 2.62, 1.87], [-6.478, 0.64, 1.87], [0.0, 0.008, 3.74], [0.0, 3.253, 3.74], [-6.478, 0.008, 3.74], [-6.478, 3.253, 3.74], [-3.239, 0.008, 3.74], [-3.239, 3.253, 3.74], [-1.619, 2.613, 4.658], [-1.619, 0.637, 4.661], [-8.095, 2.617, 4.663], [-8.094, 0.638, 4.675], [-4.86, 2.617, 4.663], [-4.861, 0.638, 4.675], [-1.619, 5.219, 6.529], [-4.88, 5.238, 6.553], [-8.076, 5.239, 6.554], [-4.868, 3.258, 6.522], [-8.087, 3.259, 6.521], [-1.618, 3.241, 6.522], [-3.25, 2.6, 7.422], [-9.703, 2.6, 7.424], [-3.238, 0.628, 7.445], [-9.718, 0.628, 7.446], [-6.478, 2.631, 7.466], [-6.477, 0.656, 7.518], [-3.246, 3.247, 9.281], [-9.708, 3.248, 9.283], [-3.254, 5.215, 9.326], [-9.7, 5.216, 9.329], [-6.479, 3.337, 9.307], [-6.48, 0.086, 9.45], [-1.618, 2.583, 10.142], [-1.621, 0.592, 10.204], [-4.803, 0.738, 10.224], [-8.153, 0.739, 10.226], [-4.884, 2.701, 10.268], [-8.073, 2.703, 10.28], [-1.646, 5.066, 12.237], [-4.128, 1.03, 12.361], [-8.887, 1.029, 12.362], [-4.064, 3.664, 12.486], [-6.503, 4.962, 12.48], [-6.5, 2.371, 12.49], [-8.938, 3.665, 12.487], [-1.646, 2.439, 12.597], [-3.103, 4.998, 14.679], [-0.673, 1.086, 14.696], [-5.553, 1.066, 14.771], [-8.008, 2.384, 14.767], [-7.984, 4.996, 14.764], [-5.573, 3.682, 14.793], [-0.728, 3.721, 14.757], [-3.178, 2.373, 14.778], [-2.247, 3.694, 17.039], [-2.237, 1.077, 17.015], [-9.531, 2.393, 17.033], [-7.092, 3.697, 17.065], [-9.528, 5.008, 17.025], [-7.095, 1.084, 17.051], [-4.67, 2.378, 17.073], [-4.653, 4.995, 17.051], [-1.354, 2.379, 19.314], [-1.371, 4.996, 19.335], [-8.646, 1.084, 19.335], [-6.21, 2.393, 19.354], [-8.649, 3.697, 19.322], [-6.212, 5.008, 19.361], [-3.787, 1.077, 19.372], [-3.777, 3.694, 19.348]]}}, {"contact_face": "(311)", "contact_strains_percent": [1.5, -1.2], "area_angstrom2": 50.8, "formula": "O48Pd41Zn49", "electron_barrier_eV": 0.62, "hole_barrier_eV": 1.87, "interface_energy_J_per_m2": 1.69, "k_mesh": [4, 4, 1], "largest_force_eV_per_angstrom": 0.061, "relaxation_settled": true, "thickest_mixed_layer_angstrom": 0.0, "contact_atoms": 41, "contact_atoms_over_3.6_angstrom_from_the_semiconductors": 26, "structure_from_the_learned_potential": {"lattice_angstrom": [[3.239, 5.226, 0.0], [-6.478, 5.226, 0.0], [-2.317, -0.047, 35.304]], "species": ["Pd", "Pd", "Pd", "Pd", "Pd", "Pd", "Pd", "Pd", "Pd", "Zn", "Zn", "O", "O", "Zn", "O", "Zn", "O", "O", "O", "Zn", "Zn", "O", "Zn", "Zn", "Zn", "O", "O", "O", "O", "O", "Zn", "Zn", "Zn", "Zn", "O", "Zn", "O", "Zn", "O", "Zn", "O", "Zn", "O", "Zn", "O", "Zn", "O", "Zn", "O", "Zn", "O", "Zn", "O", "Zn", "O", "Zn", "O", "Zn", "O", "Zn", "O", "Zn", "O", "Zn", "O", "Zn", "O", "Zn", "O", "Zn", "O", "Zn", "O", "Zn", "O", "Zn", "O", "Zn", "O", "Zn", "O", "Zn", "Zn", "Zn", "O", "O", "O", "O", "O", "Zn", "Zn", "O", "Zn", "Zn", "Zn", "O", "O", "O", "Zn", "O", "Zn", "O", "O", "Zn", "Zn", "Zn", "Pd", "Pd", "Pd", "Pd", "Pd", "Pd", "Pd", "Pd", "Pd", "Pd", "Pd", "Pd", "Pd", "Pd", "Pd", "Pd", "Pd", "Pd", "Pd", "Pd", "Pd", "Pd", "Pd", "Pd", "Pd", "Pd", "Pd", "Pd", "Pd", "Pd", "Pd", "Pd"], "cartesian_positions_angstrom": [[-1.6, 3.864, -13.656], [-0.765, 1.14, -13.662], [-3.224, 8.997, -13.511], [-2.435, 6.41, -13.468], [-4.856, 5.721, -12.537], [0.001, 5.642, -12.418], [-0.848, 8.334, -12.319], [0.957, 3.073, -12.316], [-1.544, 2.325, -11.586], [-1.606, 5.338, -10.395], [1.589, 5.279, -10.319], [-1.583, 8.481, -10.275], [1.585, 3.323, -10.266], [-4.859, 5.195, -10.128], [-1.634, 3.442, -9.898], [-3.254, 7.877, -9.455], [-3.212, 5.911, -9.386], [-0.018, 0.637, -9.325], [-0.02, 5.881, -9.291], [0.048, 2.626, -9.276], [-0.042, 7.834, -9.257], [-3.24, 8.456, -7.536], [-3.214, 5.244, -7.491], [-0.011, 5.205, -7.442], [-3.256, 10.434, -7.438], [-3.26, 3.272, -7.408], [0.021, 3.233, -7.409], [-4.851, 5.846, -6.558], [1.613, 5.858, -6.53], [-1.624, 5.87, -6.531], [-1.648, 7.848, -6.531], [-1.627, 2.615, -6.523], [-4.824, 7.826, -6.531], [-1.621, 5.232, -4.664], [-1.619, 3.254, -4.659], [-4.856, 5.235, -4.673], [-1.626, 8.48, -4.667], [1.618, 5.228, -4.66], [1.626, 3.246, -4.671], [-3.239, 2.62, -3.74], [0.0, 5.866, -3.74], [-3.239, 7.846, -3.74], [-3.239, 5.866, -3.74], [0.0, 2.62, -3.74], [0.0, 0.64, -3.74], [0.0, 5.233, -1.87], [0.0, 3.253, -1.87], [-3.239, 5.233, -1.87], [-3.239, 3.253, -1.87], [0.0, 0.008, -1.87], [-3.239, 8.479, -1.87], [-1.619, 2.62, -0.935], [1.619, 5.866, -0.935], [-1.619, 7.846, -0.935], [-1.619, 5.866, -0.935], [1.619, 2.62, -0.935], [-4.858, 5.866, -0.935], [1.619, 5.233, 0.935], [1.619, 3.253, 0.935], [-1.619, 5.233, 0.935], [-1.619, 3.253, 0.935], [-4.858, 5.233, 0.935], [-1.619, 8.479, 0.935], [0.0, 2.62, 1.87], [0.0, 0.64, 1.87], [-3.239, 2.62, 1.87], [0.0, 5.866, 1.87], [-3.239, 7.846, 1.87], [-3.239, 5.866, 1.87], [0.0, 0.008, 3.74], [-3.239, 8.479, 3.74], [0.0, 5.233, 3.74], [0.0, 3.253, 3.74], [-3.239, 5.233, 3.74], [-3.239, 3.253, 3.74], [1.62, 2.623, 4.667], [-4.861, 5.87, 4.654], [-1.617, 2.624, 4.678], [1.615, 5.868, 4.668], [-1.621, 7.843, 4.66], [-1.613, 5.861, 4.664], [-1.583, 5.21, 6.52], [-4.882, 5.235, 6.517], [1.596, 5.236, 6.531], [-1.622, 8.48, 6.527], [1.623, 3.254, 6.537], [-1.609, 3.23, 6.572], [-3.225, 5.873, 7.365], [-0.024, 0.646, 7.438], [-0.022, 7.811, 7.439], [-3.237, 7.848, 7.462], [-0.002, 5.84, 7.517], [0.035, 2.624, 7.502], [-3.192, 5.218, 9.187], [3.154, 5.212, 9.294], [-3.324, 3.228, 9.332], [-3.213, 8.467, 9.345], [0.108, 3.304, 9.382], [0.03, 5.282, 9.451], [-4.863, 5.927, 9.968], [-1.598, 2.766, 10.115], [1.651, 6.005, 10.251], [-1.672, 5.769, 10.264], [-1.636, 7.729, 10.351], [-4.807, 7.859, 10.42], [-4.696, 4.971, 11.58], [-2.236, 4.239, 12.202], [-1.526, 1.51, 12.316], [-3.873, 9.412, 12.327], [-3.096, 6.857, 12.369], [0.181, 3.497, 13.346], [-1.398, 8.666, 13.454], [-0.647, 6.07, 13.451], [-5.547, 6.162, 13.56], [-2.231, 2.771, 14.563], [-3.082, 5.374, 14.665], [-3.886, 8.012, 14.679], [1.757, 5.367, 14.678], [-0.66, 4.67, 15.814], [-1.451, 7.287, 15.833], [-5.509, 4.672, 15.848], [0.136, 2.088, 15.849], [0.957, 6.588, 16.989], [-3.078, 3.968, 16.99], [-3.895, 6.583, 17.012], [1.779, 3.964, 17.012], [-0.656, 3.276, 18.175], [-1.47, 5.875, 18.204], [-2.275, 8.482, 18.199], [0.15, 0.653, 18.183], [0.973, 5.151, 19.348], [-3.089, 2.561, 19.329], [-3.898, 5.192, 19.362], [-4.706, 7.773, 19.385], [-0.654, 1.878, 20.509], [-1.467, 4.441, 20.544], [-2.302, 7.086, 20.597], [-3.096, 9.682, 20.533]]}, "structure_relaxed_in_r2scan": {"lattice_angstrom": [[3.239, 5.226, 0.0], [-6.478, 5.226, 0.0], [-2.31, -0.031, 35.325]], "species": ["Pd", "Pd", "Pd", "Pd", "Pd", "Pd", "Pd", "Pd", "Pd", "Zn", "Zn", "O", "O", "Zn", "O", "Zn", "O", "O", "O", "Zn", "Zn", "O", "Zn", "Zn", "Zn", "O", "O", "O", "O", "O", "Zn", "Zn", "Zn", "Zn", "O", "Zn", "O", "Zn", "O", "Zn", "O", "Zn", "O", "Zn", "O", "Zn", "O", "Zn", "O", "Zn", "O", "Zn", "O", "Zn", "O", "Zn", "O", "Zn", "O", "Zn", "O", "Zn", "O", "Zn", "O", "Zn", "O", "Zn", "O", "Zn", "O", "Zn", "O", "Zn", "O", "Zn", "O", "Zn", "O", "Zn", "O", "Zn", "Zn", "Zn", "O", "O", "O", "O", "O", "Zn", "Zn", "O", "Zn", "Zn", "Zn", "O", "O", "O", "Zn", "O", "Zn", "O", "O", "Zn", "Zn", "Zn", "Pd", "Pd", "Pd", "Pd", "Pd", "Pd", "Pd", "Pd", "Pd", "Pd", "Pd", "Pd", "Pd", "Pd", "Pd", "Pd", "Pd", "Pd", "Pd", "Pd", "Pd", "Pd", "Pd", "Pd", "Pd", "Pd", "Pd", "Pd", "Pd", "Pd", "Pd", "Pd"], "cartesian_positions_angstrom": [[-1.603, 3.837, -13.68], [-0.79, 1.132, -13.682], [-3.229, 8.961, -13.542], [-2.466, 6.373, -13.435], [-4.893, 5.7, -12.578], [-0.013, 5.614, -12.445], [-0.858, 8.309, -12.302], [0.963, 3.063, -12.298], [-1.551, 2.322, -11.591], [-1.581, 5.352, -10.402], [1.578, 5.295, -10.326], [-1.574, 8.499, -10.26], [1.591, 3.341, -10.256], [-4.853, 5.217, -10.157], [-1.627, 3.458, -9.895], [-3.246, 7.881, -9.461], [-3.203, 5.916, -9.389], [-0.019, 0.648, -9.33], [-0.01, 5.901, -9.275], [0.048, 2.638, -9.274], [-0.033, 7.855, -9.245], [-3.239, 8.465, -7.53], [-3.209, 5.257, -7.504], [-0.008, 5.212, -7.444], [-3.255, 10.442, -7.455], [-3.256, 3.287, -7.392], [0.022, 3.242, -7.399], [-4.85, 5.854, -6.562], [1.619, 5.865, -6.527], [-1.623, 5.878, -6.528], [-1.646, 7.857, -6.53], [-1.625, 2.62, -6.522], [-4.822, 7.831, -6.532], [-1.622, 5.233, -4.668], [-1.619, 3.256, -4.654], [-4.855, 5.237, -4.68], [-1.626, 8.484, -4.661], [1.619, 5.229, -4.663], [1.626, 3.249, -4.667], [-3.239, 2.62, -3.74], [0.0, 5.866, -3.74], [-3.239, 7.846, -3.74], [-3.239, 5.866, -3.74], [0.0, 2.62, -3.74], [0.0, 0.64, -3.74], [0.0, 5.233, -1.87], [0.0, 3.253, -1.87], [-3.239, 5.233, -1.87], [-3.239, 3.253, -1.87], [0.0, 0.008, -1.87], [-3.239, 8.479, -1.87], [-1.619, 2.62, -0.935], [1.619, 5.866, -0.935], [-1.619, 7.846, -0.935], [-1.619, 5.866, -0.935], [1.619, 2.62, -0.935], [-4.858, 5.866, -0.935], [1.619, 5.233, 0.935], [1.619, 3.253, 0.935], [-1.619, 5.233, 0.935], [-1.619, 3.253, 0.935], [-4.858, 5.233, 0.935], [-1.619, 8.479, 0.935], [0.0, 2.62, 1.87], [0.0, 0.64, 1.87], [-3.239, 2.62, 1.87], [0.0, 5.866, 1.87], [-3.239, 7.846, 1.87], [-3.239, 5.866, 1.87], [0.0, 0.008, 3.74], [-3.239, 8.479, 3.74], [0.0, 5.233, 3.74], [0.0, 3.253, 3.74], [-3.239, 5.233, 3.74], [-3.239, 3.253, 3.74], [1.62, 2.622, 4.672], [-4.861, 5.871, 4.651], [-1.616, 2.624, 4.684], [1.615, 5.87, 4.664], [-1.622, 7.841, 4.662], [-1.613, 5.862, 4.661], [-1.584, 5.21, 6.52], [-4.881, 5.236, 6.517], [1.597, 5.237, 6.531], [-1.625, 8.483, 6.522], [1.622, 3.256, 6.536], [-1.611, 3.23, 6.574], [-3.224, 5.875, 7.358], [-0.024, 0.65, 7.431], [-0.029, 7.813, 7.449], [-3.237, 7.849, 7.474], [-0.002, 5.843, 7.508], [0.037, 2.624, 7.511], [-3.197, 5.227, 9.187], [3.162, 5.214, 9.296], [-3.337, 3.235, 9.327], [-3.212, 8.471, 9.338], [0.102, 3.307, 9.38], [0.029, 5.287, 9.448], [-4.864, 5.945, 9.953], [-1.609, 2.785, 10.124], [1.651, 6.021, 10.238], [-1.67, 5.773, 10.264], [-1.651, 7.741, 10.39], [-4.805, 7.873, 10.446], [-4.681, 4.991, 11.576], [-2.223, 4.25, 12.196], [-1.547, 1.487, 12.292], [-3.863, 9.401, 12.338], [-3.103, 6.853, 12.402], [0.194, 3.494, 13.322], [-1.39, 8.67, 13.434], [-0.643, 6.071, 13.447], [-5.546, 6.166, 13.556], [-2.211, 2.763, 14.542], [-3.072, 5.368, 14.667], [-3.874, 8.014, 14.709], [1.77, 5.372, 14.682], [-0.645, 4.666, 15.807], [-1.433, 7.294, 15.831], [-5.49, 4.676, 15.848], [0.152, 2.09, 15.847], [0.962, 6.588, 16.987], [-3.055, 3.967, 16.988], [-3.886, 6.574, 17.029], [1.782, 3.964, 17.028], [-0.655, 3.269, 18.174], [-1.473, 5.87, 18.209], [-2.278, 8.482, 18.211], [0.14, 0.65, 18.181], [0.955, 5.139, 19.356], [-3.103, 2.554, 19.319], [-3.912, 5.191, 19.372], [-4.722, 7.758, 19.4], [-0.672, 1.883, 20.513], [-1.478, 4.428, 20.546], [-2.337, 7.096, 20.621], [-3.107, 9.694, 20.531]]}}], "notes_on_the_results": {"known_limit": "This design's search didn't favour stoichiometric faces.", "notes": ["the chemical potentials given are in the middle of the range that the two crystals allow; the search could add or remove atoms at those, as if from a reservoir, and the interface energy includes what that gained; had the two crystals been their only source, with pure elements left over, the same cells would give about 1.7 J/m², or less if those elements reacted in turn"]}, "run_times": ["structure search with the learned potential PET-MAD, 5 runs (138 to 191 atoms): 364 to 909 s each on 16 vCPUs (AMD EPYC, Intel Xeon).", "r²SCAN relaxation in our DFT code, 4 runs (138 to 191 atoms): 96 to 183 s each on 16 vCPUs (AMD EPYC, Intel Xeon).", "r²SCAN single point in our DFT code (191 atoms): 2,852 s on 16 vCPUs (Intel Xeon).", "r²SCAN single point in our DFT code, 3 runs (138 to 145 atoms): 217 to 337 s each on 16 vCPUs (AMD EPYC, Intel Xeon)."]}